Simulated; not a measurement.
{"formula": "Ba7BiSe5", "space_group": "Cmcm", "property": "band gap", "method": {"name": "HSE06, without phonons or spin–orbit coupling", "program": "dft", "known_error": "We have no test on such magnets, and in our tests on 44 magnetic insulators of 3d metals HSE06 missed the measured gap by 0.7 eV on average."}, "notes": ["The least direct gap is taken within one spin.", "Spin–orbit coupling, which is left out, may narrow or close this gap.", "In our tests on 266 insulators with bismuth, it took 0.45 eV off the gap in the median, and up to 1.7.", "HSE06's band edges were sought on its k-mesh, at points where the ground state's bands lie at or near their edges, and where its own levels pointed to a narrower gap. So a place that symmetry doesn't fix is usually taken from those bands, and is only rough.", "HSE06 with spin–orbit coupling isn't set up here for magnets.", "Coordinates of k are in the reciprocal axes of the conventional cell.", "The remaining notes are on the crystal's structure and ground state.", "r²SCAN+rVV10 can give a metal moments that are too large, or that the real one lacks, and can choose the wrong order."], "caution": "The crystal's structure or ground state is in some doubt; see the notes after the results.", "structure": {"cell": {"a": 4.756, "b": 15.354, "c": 27.668}, "sites": [["Ba", "4c", 0, 0.4654, 0.25], ["Ba", "8f", 0, 0.0911, 0.6088], ["Ba", "8f", 0, 0.1798, 0.177], ["Ba", "8f", 0, 0.3641, 0.5349], ["Bi", "4c", 0, 0.7961, 0.25], ["Se", "4a", 0, 0, 0], ["Se", "8f", 0, 0.2727, 0.0724], ["Se", "8f", 0, 0.4565, 0.6406]], "relaxed_in": "r²SCAN+rVV10", "starting_structure": "a calculated one from the Alexandria database"}, "values": {"band_gap_eV": 0.08, "gap_type": "between opposite spins", "valence_top_at": "near k = (0.13, 0.87, 0.08)", "conduction_bottom_at": "zone-boundary point k = (0, 1, 0)", "least_direct_gap_eV": 0.14, "least_direct_gap_at": "zone-boundary point k = (0, 1, 0)", "band_gap_with_spin_orbit_eV": null}, "ground_state": {"method": "r²SCAN+rVV10", "program": "dft", "energy_above_hull_meV_per_atom": 27, "band_gap_eV": 0.0, "band_gap_with_spin_orbit_eV": 0.0, "magnetic_order": "ferromagnetic", "kind_of_order_is_decided_in_this_method": false}, "notes_on_the_results": {"notes": ["The valence top is in the majority spin, and the conduction bottom in the other.", "At their nearest, the two edges' k-points lie 0.19 Å⁻¹ apart.", "The remaining notes are on the crystal's structure and ground state.", "The magnetic order is undecided, since a rougher run with opposed spins, which are slight within the atomic spheres, ended near or below parallel spins and wasn't followed up.", "The ground state's bands, in r²SCAN+rVV10, touch or overlap only slightly, and that functional can close a real gap.", "Spin–orbit coupling takes the ground state's density of states at the Fermi level from 0.13 to 0.09 per eV per atom."]}, "run_times": {"this_property": ["HSE06 single point with band energies, 3 runs (26 atoms, 12 k-points, spin-polarised): from 1.9 min to 2.2 min (both of those: bands at 5 k-points) on 32 vCPUs (AMD EPYC), summing to 6.0 min."]}}